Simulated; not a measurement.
{"formula": "BiCuOSe", "space_group": "P4/nmm", "property": "pair of antisites", "of": {"defect": "Bi and Cu on each other's sites", "charge": 0}, "method": {"name": "r²SCAN supercell, relaxed in a fixed cell", "program": "dft", "known_error": "It wasn't checked against measurement; in our tests larger cells changed it by up to 0.52 eV, and may change it by more where the two atoms aren't neighbours or leave their sites."}, "notes": ["Two nearby atoms of unlike elements, from among Bi and Cu, were exchanged in a supercell of 64 atoms that repeats every 11.1 Å, and all atoms were relaxed in the fixed cell.", "Only the neutral defect was calculated, though in a crystal with a gap a charged one may cost less.", "The values leave out spin–orbit coupling.", "The remaining notes are on the crystal's structure and ground state.", "The ground state's two gaps alone don't show whether spin–orbit coupling has inverted the bands.", "r²SCAN puts Cu's and Ag's filled d levels too high, so such a compound's gap is typically 0.6 to 1.1 eV too narrow, and can close.", "With spin–orbit coupling a gap in r²SCAN is usually too narrow, unless the bands are inverted, so it needn't be nearer the real one than the gap without."], "structure": {"origin_choice": 2, "cell": {"a": 3.916, "c": 9.035}, "sites": [["Bi", "2c", 0.25, 0.25, 0.3612], ["Cu", "2a", 0.75, 0.25, 0], ["O", "2b", 0.75, 0.25, 0.5], ["Se", "2c", 0.25, 0.25, 0.8276]], "relaxed_in": "r²SCAN", "starting_structure": "a calculated one from the Materials Project"}, "values": {"energy_to_exchange_two_nearby_atoms_eV": 2.97}, "ground_state": {"method": "r²SCAN", "program": "dft", "energy_above_hull_meV_per_atom": 0, "magnetic_order": "none"}, "notes_on_the_results": {"notes": ["The pair is Bi–Cu (3.81 Å), whose exchange takes 2.97 eV.", "The mean distance to the atoms that were nearest to each site goes from 2.33 to 2.11 Å with Cu on Bi's site (4 O) and from 2.64 to 2.93 Å with Bi on Cu's site (4 Cu and 4 Se, which end at 2.71 to 3.12 Å). The distances that shorten by 0.4 Å or more, to under 3.6 Å, are 6 Bi–Cu from 3.76 to 3.30 Å and 2 Cu–Cu from 3.92 to 3.27 Å. In all, 2 Cu move by 0.7 Å.", "The crystal's gap in r²SCAN is 0.56 eV, and the swap leaves 2.0 electrons in it, about 0.2 eV above the valence band.", "A learned potential (PET-OMat) gave DFT its first guess, and found no other low minimum by pushing the atoms around this pair, leaving aside any in which it goes back."]}, "run_times": {"this_property": ["The learned potential PET-OMat, relaxations of a supercell with an antisite pair (64 atoms, 1 defect position): 30 s on 16 vCPUs (Intel Xeon).", "r²SCAN relaxation in a fixed cell, 2 runs (64 atoms, 2×2×2 k-mesh): 31 s (5 steps) and 83 s (12 steps) on 16 vCPUs (AMD EPYC).", "r²SCAN single point, 3 runs (64 atoms): from 41 s (2×2×2 k-mesh, spin-polarised) to 62 s (32 k-points) on 16 vCPUs (AMD EPYC), summing to 2.4 min.", "r²SCAN single point (8 atoms, 64 k-points): 7 s on 4 vCPUs (Intel Xeon).", "r²SCAN single point (8 atoms, 256 k-points): 6 s on 4 vCPUs (Intel Xeon).", "Together these used 78 vCPU-minutes.", "Its runs, timed or not, include those on the perfect crystal."]}}